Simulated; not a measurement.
{"step": "Al(CH3CH(CH2)CH3)F* → Al(CH3CH(CH2)CH3)* + F*", "abbreviations": {"CH3CH(CH2)CH3": "isobutyl, C4H9"}, "face": "NiAl(100)", "about": "Part of a network of reactions for the thermal atomic layer deposition of NiAl on itself. The slab was cut from the crystal at rev-vdW-DF2's lattice (a = 2.881 Å), and is 8.6 Å thick, with its lowest 57% of atoms held and Al outermost. In rev-vdW-DF2 its surface energy is 26% above that of the lowest face that was tried, (110), at chemical potentials midway between those of the film's equilibria with its two neighbouring solids. In rev-vdW-DF2's tests of this slab with Cl, CO and an adatom, a finer k-mesh than the energies' moved an energy of adsorption by up to 0.02 eV (1.4%), a wider cell (where the site was the same) by 0.007 eV (0.4%), and more held layers by 0.03 eV (1.9%), where the percentages are of those energies' mean size.", "method": "Plane-wave PAW DFT in our DFT code. rev-vdW-DF2 made the structures and vibrations, from starts that learned potentials proposed, and r²SCAN+rVV10, optB88-vdW and RPBE are single points on those structures. optB88-vdW is close kin to rev-vdW-DF2, so their agreement shows little, and RPBE has no dispersion, so it binds large fragments too weakly. A star marks what is adsorbed. Each fragment is alone in its cell on a clean face, where a film that grows is crowded and rough. Energies are electronic, with no zero-point energy unless they say so. The slab is Al48Ni36, with its lowest 48 atoms held, in a cell of 1.00 nm² by 27.5 Å, with a dipole correction. Its k-mesh is 2×2 shifted for structures and 3×3 shifted for energies, which are extrapolated from a Gaussian smearing of 0.2 eV. Each energy had a search for lower electronic states. rev-vdW-DF2's also tested for a magnet, and the other methods have spin only where it found one. Wavenumbers are with the slab held still, so by the reduced mass the stretch of a bond to one of its atoms is too low, by up to about half where that atom is much the lighter. Reactants and products are each at their lowest found, and apart, from runs that aren't among those timed here. Atoms count as bonded within 1.22 times the sum of their covalent radii plus 0.1 Å, and hollows of different stacking aren't told apart.", "search": "The learned potential PET-MAD began 18 scans and 40 guesses with the bonds half made, and refined the lowest, which it also tried at 24 other places. Another learned potential climbed from 32 copies of the lowest tops. DFT tried 4 of the lowest paths, and a lower one may exist. Moves between sites and conformers are taken to be faster than the step. One calculator jumped between all these structures, which is the likely cause of any warning on its trajectory's energy.", "known_errors": ["Against 15 barriers of small molecules on Ru, Rh, Ir and NiAl, derived from measurements (three are those of functionals that match molecular beams, one of them RPBE), the mean absolute error was 0.41 eV (46% of the mean size) in rev-vdW-DF2, 0.50 (55%) in r²SCAN+rVV10, 0.35 (39%) in optB88-vdW and 0.16 (18%) in RPBE. On average rev-vdW-DF2 put the 7 from the gas 0.56 eV (77%) too low, the 5 splittings on the surface 0.29 eV (31%) too low and the 3 recombinations 0.28 eV (22%) too high. In rev-vdW-DF2, 29 differences between them of over 0.2 eV (0.87 on average) were 58% off, and 86% had the right sign. So rev-vdW-DF2 missed our pass mark (0.2 eV and 25%, with differences under 50% off and 85% right in sign). RPBE met it. Trends between faces are barely tested. No measured case had a halogen, a precursor or a large ligand, or was on Mo or a silicide.", "In all 26 whole reactions that were checked against tabulated enthalpies (of metal halides, carbonyls and RuO₄), all four methods put the way from the gaseous precursor to the film too far uphill, by a mean 1.6 to 1.9 eV a molecule (47% to 57% of the mean size). Their spread doesn't show this error, and how it's shared among the steps is unknown.", "A random 162 steps were searched again on PET-MAD alone, about three times as hard and from another seed. In rev-vdW-DF2 its top was over 0.1 eV lower (about 14% of a typical barrier) in 24, and that much higher in 11. Only 10 of the lower ones were converged saddles that lead to the products, and those were at most 0.5 eV lower.", "As a test of the program alone, VASP made r²SCAN+rVV10 single points on the same structures for 1099 steps of smaller fragments without spin. Its barriers differed from our DFT code's by a mean 0.004 eV (0.6% of their mean size), and by at most 0.03."], "outcome": "The top is a saddle that was converged on DFT's forces, with a negative curvature along its mode. DFT relaxations from its two sides gave the structures before and after it. Those could stop at 0.05 eV/Å, so either may be a shelf and no true minimum.", "top_above_the_reactants_eV": {"rev-vdW-DF2": 0.38, "r²SCAN+rVV10": 0.5, "optB88-vdW": 0.34, "RPBE": 0.3, "range": "0.20 eV, 53% of their mean size (0.16 eV without RPBE)"}, "reaction_energy_eV": {"rev-vdW-DF2": -0.38, "r²SCAN+rVV10": -0.37, "optB88-vdW": -0.4, "RPBE": -0.55, "range": "0.18 eV, 42% of their mean size (0.03 eV without RPBE)", "signs": "agree"}, "rates": {"about": "By transition-state theory, at kT/h over the highest in free energy of the top and the two sides, with no tunnelling, diffusion or count of equivalent paths. Where two fragments meet, a constant is per site, and is to be multiplied by both coverages. The adsorbate's atoms vibrate harmonically on a rigid slab, with imaginary modes and those under 50 cm⁻¹ raised to that, which understates the entropy of what is loosely bound.", "°C": [200, 300, 400], "forward": {"rev-vdW-DF2_zero_point_change_to_the_top_eV": -0.01, "rev-vdW-DF2_prefactor_over_the_top_at_300_°C_per_s": "3.6e+12", "log10_rate_constant_per_s": {"rev-vdW-DF2": [8.6, 9.3, 9.8], "r²SCAN+rVV10": [7.3, 8.3, 8.9], "optB88-vdW": [9.0, 9.6, 10.1], "RPBE": [9.4, 10.0, 10.4], "range": [2.1, 1.7, 1.5], "range_without_RPBE": [1.7, 1.3, 1.2]}}, "backward": {"rev-vdW-DF2_zero_point_change_to_the_top_eV": -0.01, "rev-vdW-DF2_prefactor_over_the_top_at_300_°C_per_s": "2.7e+12", "log10_rate_constant_per_s": {"rev-vdW-DF2": [4.4, 5.8, 6.8], "r²SCAN+rVV10": [3.2, 4.9, 6.0], "optB88-vdW": [4.5, 5.9, 6.9], "RPBE": [3.4, 5.0, 6.1], "range": [1.3, 1.0, 0.9], "range_without_RPBE": [1.3, 1.0, 0.9]}}}, "in_rev-vdW-DF2": {"apart": {"Al(CH3CH(CH2)CH3)F*": "Al to 4 Al; F to 1 Al", "Al(CH3CH(CH2)CH3)*": "Al to 4 Al", "F*": "F to 1 Al"}, "along_the_path": {"before": {"eV_against_the_top_on_the_structures_mesh": -0.38, "parting_Al1–F15_Å": 1.91, "bonded": "Al to 4 Al; F to 1 Al"}, "top": {"eV_against_the_top_on_the_structures_mesh": 0.0, "parting_Al1–F15_Å": 2.95, "bonded": "Al to 2 Al; F to 1 Al"}, "after": {"eV_against_the_top_on_the_structures_mesh": -0.64, "parting_Al1–F15_Å": 4.51, "bonded": "Al to 4 Al; F to 1 Al"}}, "at_the_top": {"bonds_to_the_slab_Å": {"Al1–Al(s)": [2.55, 2.59], "F15–Al(s)": [1.72]}, "own_bonds_Å": {"Al1–C2": 1.98, "C2–C5": 1.54, "C5–C7": 1.53, "C5–C11": 1.53}, "bader_charge_e": "not given, as its basins were doubtful", "work_function_eV": {"clean": 4.22, "with_it": 4.24}, "largest_move_of_a_slab_atom_Å": 0.15, "wavenumbers_cm-1": "67i 36 54 64 94 101 113 125 179 220 240 269 340 365 481 522 592 632 785 898 941 943 991 997 1146 1161 1177 1284 1313 1348 1363 1385 1425 1435 1443 1451 2873 2892 2908 2914 2956 2970 2977 3000 3007", "structure_Å": "Al1 0.00 0.00 2.15; C2 -0.16 0.02 4.12; H3 -0.18 1.09 4.41; H4 0.78 -0.39 4.54; C5 -1.37 -0.73 4.70; H6 -1.36 -0.60 5.80; C7 -2.69 -0.13 4.19; H8 -2.74 0.95 4.38; H9 -2.78 -0.27 3.10; H10 -3.56 -0.61 4.66; C11 -1.31 -2.23 4.41; H12 -2.15 -2.76 4.87; H13 -0.38 -2.67 4.78; H14 -1.36 -2.41 3.32; F15 -1.61 2.46 1.84; Al(s) 0.84 1.13 0.03; Al(s) -0.87 -1.27 0.06; Al(s) -1.63 2.71 0.14"}}, "run_times": ["a search for a fragment's poses with the learned potential PET-MAD (99 atoms): 829 s on 16 vCPUs (AMD EPYC).", "a search for a step's saddles with the learned potential PET-MAD (99 atoms): 1,118 s on 16 vCPUs (AMD EPYC).", "rev-vdW-DF2 search for a saddle and its ends in our DFT code, with the learned potential PET-MAD choosing the steps, 2 runs (99 atoms): 385 to 547 s each on 16 vCPUs (AMD EPYC).", "rev-vdW-DF2 relaxation of a slab in our DFT code (84 atoms): 53 s on 16 vCPUs (Intel Xeon).", "rev-vdW-DF2 single point on a slab in our DFT code, with a search for lower electronic states, 3 runs (84 to 99 atoms): 37 to 618 s each on 16 vCPUs (AMD EPYC, Intel Xeon).", "r²SCAN+rVV10 single point on a slab in our DFT code, with a search for lower electronic states, 2 runs (84 to 99 atoms): 130 to 150 s each on 16 vCPUs (AMD EPYC).", "optB88-vdW single point on a slab in our DFT code, with a search for lower electronic states, 2 runs (84 to 99 atoms): 50 to 73 s each on 16 vCPUs (AMD EPYC, Intel Xeon).", "RPBE single point on a slab in our DFT code, with a search for lower electronic states, 2 runs (84 to 99 atoms): 44 to 46 s each on 16 vCPUs (AMD EPYC, Intel Xeon).", "searches for saddles and their ends with a learned potential, and not DFT (99 atoms): 12 s on one shared H100.", "rev-vdW-DF2 force constants of an adsorbate by finite differences in our DFT code, 3 runs (99 atoms): 359 to 501 s each on 16 vCPUs (AMD EPYC, Intel Xeon)."]}